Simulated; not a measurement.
{"material": "amorphous Ge₀.₉Dy₀.₁O₁.₉₅ on 4H-SiC", "family": "amorphous insulators on GaN and silicon carbide", "design": {"channel": "4H-SiC", "host": "Ge", "guest": "Dy", "share": 0.1, "nitrogen": 0}, "what": "one cell of amorphous Ge₀.₉Dy₀.₁O₁.₉₅", "formula": "Dy4Ge34O74", "method": "Quenched from the melt with the learned potential PET-MAD, which also gave the vibrations, and relaxed with its cell in r²SCAN (our DFT code). The gap with vibrations is from one snapshot, so its difference from the gap at rest is noisy. A gap is at Γ. It passes over one filled level for every 20 anions, and up to as many empty ones that are spread over fewer than ten atoms. The optical permittivity is from r²SCAN in VASP.", "check_against_measurements": {"summary": "Barriers for holes were compared with 18 photoemission values from three groups, mostly of simple oxides on GaN. A change of insulator within one group's values was 0.63 eV off, against 1.03 eV for predicting no change, but among the metal oxides alone it was hardly better than predicting no change. Barriers for electrons failed the same check (1.6 eV off, no better than no change), and oxynitrides, the interface's own dipole and the other properties are unchecked.", "properties": {"barrier for holes": {"bar": "missed, with an error in a change of 0.63 eV, where 0.5 was allowed and predicting no change gives 1.03", "least_change_taken_as_resolved": "0.65 eV"}}, "failed": {"barrier for electrons": "an error in a change of 1.63 eV, against a bar of 0.50 and 1.60 for predicting no change"}}, "known_limit": "Against 12 measured cases on GaN and SiC, ten of this method's conduction edges were within about 0.8 eV, as often high as low. MgO's was about 3 eV too low, and that of an oxide of Al and Ti 1.5 eV too high. So a change in the barrier for electrons between insulators was no better than predicting none. Where our DFT code holds a lanthanide's 4f shell in the core, it uses pslibrary's PAW files with an added f projector. That projector was set by agreement with VASP, so a repeat in VASP isn't wholly independent.", "caveats": ["The learned potential treated Dy as Y. DFT has Dy with its 4f shell in the core, so the edges leave out any 4f levels.", "By our own rule, a cell is partly crystallised if its cations' strongest Bragg peak is over half a perfect crystal's. Glassy ones have 0.15 to 0.4 of it, and some lie between.", "The hybrid's gaps of these glasses can miss those of real films by about 2 eV either way. Silica's is 9.9 eV against a measured 8.9 (Afanas'ev and Stesmans, 2000), and MgO's barriers on GaN are 2.3 eV for holes and 0.1 for electrons, against a measured 1.2 and 2.8 (Supardan and colleagues, 2019)."], "quench_ps": 14.4, "partly_crystallised": false, "density_g_cm3": 3.803, "optical_permittivity_zz": 2.561, "gap_ev": {"r2scan": 3.561, "hse06": 4.724, "dielectric_dependent_pbe0": 6.939, "dielectric_dependent_pbe0_with_vibrations": 6.643}, "cations": {"Dy": {"anions_around": 6.25, "median_bond_angstrom": 2.337}, "Ge": {"anions_around": 4.147, "median_bond_angstrom": 1.756}}, "largest_force_left_ev_angstrom": 0.043, "structure_from_learned_potential": {"lattice_angstrom": [[12.409, 0.0, 0.0], [0.0, 12.409, 0.0], [0.0, 0.0, 12.409]], "sites_fractional": [["O", 0.3847, 0.4866, 0.6809], ["O", 0.1153, 0.9148, 0.0212], ["O", 0.9194, 0.3179, 0.7164], ["Ge", 0.9727, 0.3453, 0.1744], ["Ge", 0.4814, 0.418, 0.7575], ["O", 0.7016, 0.2328, 0.7999], ["O", 0.1291, 0.0991, 0.1729], ["Ge", 0.3331, 0.5877, 0.1746], ["Ge", 0.2399, 0.1076, 0.7069], ["O", 0.1162, 0.3247, 0.1716], ["Ge", 0.8467, 0.2242, 0.7934], ["O", 0.4233, 0.4796, 0.2013], ["O", 0.2722, 0.4277, 0.4023], ["Ge", 0.8402, 0.9742, 0.7156], ["Ge", 0.0288, 0.5693, 0.5374], ["Ge", 0.6042, 0.2109, 0.6931], ["Ge", 0.5626, 0.474, 0.1639], ["O", 0.2651, 0.8395, 0.437], ["Ge", 0.378, 0.6215, 0.651], ["O", 0.5857, 0.5008, 0.8072], ["O", 0.5183, 0.9475, 0.6521], ["O", 0.0254, 0.4296, 0.5509], ["Ge", 0.6483, 0.2139, 0.21], ["Ge", 0.468, 0.0031, 0.7702], ["O", 0.1823, 0.4129, 0.898], ["O", 0.8527, 0.2744, 0.5042], ["O", 0.916, 0.6445, 0.5216], ["Dy", 0.6057, 0.1092, 0.9389], ["O", 0.5844, 0.5014, 0.0295], ["O", 0.2433, 0.2403, 0.7516], ["O", 0.41, 0.3552, 0.8606], ["O", 0.1428, 0.0223, 0.4107], ["O", 0.4697, 0.6669, 0.902], ["O", 0.9432, 0.3605, 0.3127], ["O", 0.6396, 0.129, 0.5891], ["Ge", 0.1599, 0.1472, 0.4763], ["Ge", 0.5677, 0.7198, 0.5154], ["O", 0.0981, 0.5935, 0.4137], ["O", 0.6392, 0.555, 0.248], ["O", 0.463, 0.2027, 0.4249], ["O", 0.5221, 0.4572, 0.4187], ["Ge", 0.1931, 0.9844, 0.1187], ["O", 0.4086, 0.7042, 0.1342], ["O", 0.4783, 0.749, 0.411], ["O", 0.7444, 0.8931, 0.7884], ["O", 0.8484, 0.8179, 0.9702], ["Ge", 0.2721, 0.3134, 0.8698], ["Ge", 0.169, 0.7276, 0.6986], ["O", 0.1139, 0.0502, 0.7367], ["O", 0.9452, 0.8937, 0.6519], ["O", 0.7088, 0.1792, 0.0853], ["O", 0.2092, 0.897, 0.2287], ["O", 0.1017, 0.6146, 0.6534], ["O", 0.3028, 0.6409, 0.3178], ["O", 0.7767, 0.0509, 0.9413], ["Dy", 0.1224, 0.5031, 0.0318], ["Ge", 0.0637, 0.9193, 0.7316], ["O", 0.5718, 0.3366, 0.2058], ["Dy", 0.4135, 0.3446, 0.3463], ["O", 0.8645, 0.1113, 0.713], ["O", 0.8881, 0.2364, 0.9271], ["Ge", 0.6292, 0.9808, 0.5661], ["O", 0.5778, 0.9879, 0.434], ["O", 0.3279, 0.0132, 0.7643], ["O", 0.3047, 0.6434, 0.5319], ["O", 0.2889, 0.7968, 0.954], ["O", 0.93, 0.0329, 0.0657], ["O", 0.1061, 0.7998, 0.8196], ["O", 0.3196, 0.0277, 0.074], ["O", 0.7712, 0.9625, 0.5877], ["Ge", 0.2028, 0.5305, 0.3495], ["Ge", 0.342, 0.7264, 0.4244], ["Ge", 0.251, 0.951, 0.3531], ["Ge", 0.8225, 0.3269, 0.3778], ["O", 0.49, 0.1844, 0.0379], ["O", 0.9661, 0.4538, 0.0916], ["Ge", 0.778, 0.7665, 0.8549], ["Ge", 0.9652, 0.3066, 0.5821], ["O", 0.5055, 0.677, 0.6351], ["Ge", 0.8825, 0.9538, 0.9594], ["O", 0.3238, 0.2313, 0.1919], ["Ge", 0.8506, 0.1541, 0.0403], ["O", 0.2966, 0.6909, 0.7447], ["O", 0.546, 0.3344, 0.6635], ["O", 0.0938, 0.673, 0.0056], ["Ge", 0.3707, 0.6925, 0.9955], ["O", 0.264, 0.1199, 0.5678], ["O", 0.0569, 0.2015, 0.5547], ["Ge", 0.6416, 0.5168, 0.3878], ["O", 0.5209, 0.9643, 0.8912], ["O", 0.1946, 0.2297, 0.3667], ["O", 0.1511, 0.8504, 0.6346], ["O", 0.8295, 0.697, 0.7477], ["O", 0.5125, 0.1433, 0.7795], ["O", 0.9065, 0.2257, 0.1483], ["O", 0.2004, 0.5284, 0.2037], ["Ge", 0.3584, 0.1643, 0.0659], ["O", 0.6526, 0.823, 0.5475], ["O", 0.688, 0.6828, 0.9251], ["O", 0.5623, 0.1085, 0.244], ["Ge", 0.1854, 0.2161, 0.2264], ["Ge", 0.4949, 0.0814, 0.3692], ["Dy", 0.821, 0.7648, 0.5901], ["O", 0.9519, 0.9599, 0.8343], ["O", 0.3728, 0.0164, 0.3308], ["O", 0.7617, 0.4492, 0.4053], ["Ge", 0.1471, 0.7898, 0.962], ["O", 0.2663, 0.2176, 0.9741], ["O", 0.7406, 0.2318, 0.3142], ["O", 0.3008, 0.5707, 0.0301], ["O", 0.6672, 0.6305, 0.4702], ["Ge", 0.5865, 0.5882, 0.917]]}, "structure_after_r2scan": {"lattice_angstrom": [[12.538, -0.04, 0.145], [-0.04, 12.391, -0.249], [0.145, -0.249, 12.102]], "sites_fractional": [["O", 0.397, 0.4887, 0.672], ["O", 0.1169, 0.9296, 0.0145], ["O", 0.9078, 0.3175, 0.7064], ["Ge", 0.9702, 0.3553, 0.1857], ["Ge", 0.4878, 0.4219, 0.7528], ["O", 0.6996, 0.2295, 0.799], ["O", 0.1285, 0.1133, 0.1816], ["Ge", 0.3349, 0.5836, 0.1701], ["Ge", 0.2476, 0.0898, 0.7182], ["O", 0.0945, 0.3318, 0.2523], ["Ge", 0.8431, 0.2225, 0.7886], ["O", 0.4293, 0.4854, 0.2053], ["O", 0.2665, 0.4255, 0.3992], ["Ge", 0.8416, 0.9696, 0.7044], ["Ge", 0.0212, 0.5588, 0.5291], ["Ge", 0.6036, 0.2077, 0.6894], ["Ge", 0.5685, 0.4768, 0.1758], ["O", 0.28, 0.8399, 0.4276], ["Ge", 0.3745, 0.6234, 0.6555], ["O", 0.5905, 0.5021, 0.8094], ["O", 0.5225, 0.9475, 0.6451], ["O", 0.0271, 0.4191, 0.5406], ["Ge", 0.6444, 0.2165, 0.2118], ["Ge", 0.4738, 0.9995, 0.7709], ["O", 0.1847, 0.4274, 0.8654], ["O", 0.8839, 0.2507, 0.4745], ["O", 0.9065, 0.6276, 0.5141], ["Dy", 0.6054, 0.1189, 0.9398], ["O", 0.5937, 0.5138, 0.0413], ["O", 0.2534, 0.2239, 0.7625], ["O", 0.412, 0.3634, 0.8561], ["O", 0.1473, 0.0138, 0.4118], ["O", 0.4743, 0.6715, 0.9037], ["O", 0.8888, 0.4045, 0.2967], ["O", 0.6468, 0.1249, 0.5829], ["Ge", 0.17, 0.1338, 0.4907], ["Ge", 0.5624, 0.7174, 0.5188], ["O", 0.0887, 0.5818, 0.401], ["O", 0.6541, 0.5381, 0.271], ["O", 0.4752, 0.2052, 0.4251], ["O", 0.5072, 0.4669, 0.4329], ["Ge", 0.1932, 0.0018, 0.1142], ["O", 0.4035, 0.7071, 0.1383], ["O", 0.4783, 0.7218, 0.4063], ["O", 0.7461, 0.886, 0.7762], ["O", 0.8468, 0.8226, 0.9678], ["Ge", 0.2747, 0.3254, 0.8636], ["Ge", 0.1648, 0.7181, 0.6919], ["O", 0.1203, 0.0373, 0.7447], ["O", 0.9466, 0.8858, 0.6399], ["O", 0.7107, 0.1948, 0.0827], ["O", 0.2177, 0.9064, 0.2138], ["O", 0.0899, 0.6081, 0.6487], ["O", 0.2904, 0.6337, 0.3139], ["O", 0.7744, 0.0542, 0.9385], ["Dy", 0.1289, 0.5156, 0.0112], ["Ge", 0.0605, 0.9107, 0.7267], ["O", 0.568, 0.338, 0.2138], ["Dy", 0.4117, 0.3438, 0.3534], ["O", 0.8664, 0.1076, 0.7059], ["O", 0.8867, 0.24, 0.9236], ["Ge", 0.6332, 0.9766, 0.5545], ["O", 0.5779, 0.9848, 0.4222], ["O", 0.3345, 0.9985, 0.774], ["O", 0.2967, 0.6507, 0.5395], ["O", 0.2914, 0.8046, 0.9562], ["O", 0.9263, 0.0406, 0.0637], ["O", 0.1027, 0.7972, 0.8179], ["O", 0.3095, 0.0557, 0.0558], ["O", 0.7736, 0.9571, 0.5753], ["Ge", 0.1932, 0.5153, 0.3358], ["Ge", 0.3406, 0.7172, 0.4213], ["Ge", 0.2586, 0.9494, 0.3464], ["Ge", 0.8118, 0.3239, 0.3828], ["O", 0.4836, 0.2018, 0.0346], ["O", 0.9935, 0.4442, 0.086], ["Ge", 0.7781, 0.7661, 0.8514], ["Ge", 0.9716, 0.2962, 0.5761], ["O", 0.4928, 0.6966, 0.6438], ["Ge", 0.8779, 0.9586, 0.9558], ["O", 0.3169, 0.2493, 0.2021], ["Ge", 0.851, 0.1621, 0.0402], ["O", 0.2821, 0.6771, 0.7544], ["O", 0.5529, 0.3325, 0.6588], ["O", 0.0989, 0.6854, 0.0105], ["Ge", 0.3704, 0.7, 0.9959], ["O", 0.2732, 0.0983, 0.576], ["O", 0.0692, 0.1945, 0.5724], ["Ge", 0.6371, 0.5036, 0.4138], ["O", 0.5314, 0.968, 0.8918], ["O", 0.2216, 0.2174, 0.3898], ["O", 0.1507, 0.839, 0.6271], ["O", 0.8284, 0.6896, 0.7421], ["O", 0.5104, 0.1433, 0.7776], ["O", 0.9127, 0.2321, 0.1503], ["O", 0.2062, 0.5119, 0.1876], ["Ge", 0.3518, 0.1919, 0.066], ["O", 0.6505, 0.8221, 0.5317], ["O", 0.6884, 0.6885, 0.929], ["O", 0.5615, 0.106, 0.2319], ["Ge", 0.1835, 0.2253, 0.2522], ["Ge", 0.4982, 0.0811, 0.3635], ["Dy", 0.8141, 0.7539, 0.582], ["O", 0.9483, 0.9585, 0.8271], ["O", 0.3746, 0.0228, 0.324], ["O", 0.7306, 0.4138, 0.4593], ["Ge", 0.1502, 0.8001, 0.9605], ["O", 0.2616, 0.2685, 0.9942], ["O", 0.7348, 0.2237, 0.3174], ["O", 0.3066, 0.5726, 0.0203], ["O", 0.6648, 0.6214, 0.4967], ["Ge", 0.5884, 0.593, 0.9233]]}, "run_times": ["r²SCAN and HSE06 on the channel's crystal in our DFT code (8 atoms): 8 s on 16 vCPUs (Intel Xeon).", "melt, quench and vibrations of the glass with PET-MAD, 6 runs (112 atoms): 1,043 to 1,981 s each on 4 vCPUs (AMD EPYC, Intel Xeon).", "r²SCAN relaxation of the glass in our DFT code, 6 runs (112 atoms): 235 to 755 s each on 16 vCPUs (Intel Xeon).", "levels of the glass in our DFT code, once with HSE06 and twice with dielectric-dependent PBE0, 6 runs (112 atoms): 383 to 974 s each on 16 vCPUs (AMD EPYC, Intel Xeon).", "melt and quench of the insulator on the channel with PET-MAD, 10 runs (286 atoms): 770 to 3,437 s each on 16 vCPUs (AMD EPYC, Intel Xeon).", "r²SCAN relaxation of the stack in our DFT code, 10 runs (382 atoms): 250 to 632 s each on 16 vCPUs (AMD EPYC, Intel Xeon)."]}